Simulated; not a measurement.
{"formula": "BaYFe4O7", "space_group": "C2", "property": "refractive index and optical absorption", "method": {"name": "r²SCAN+U by independent particles, moved to HSE06's gap, without excitons, local fields, phonons or spin–orbit coupling", "program": "dft", "known_error": "We have no test on magnets, and in our tests on 54 other crystals with direct gaps over 1.2 eV, it missed the refractive index measured below the gap by 3% on average."}, "notes": ["In a magnet one shift for all transitions is crude, and those within an ion's own shell, which colour many such crystals, are missing.", "The onsets share the error of HSE06's gap. In our tests on 44 magnetic insulators of 3d metals, HSE06 missed the measured gap, mostly an edge of absorption, by 0.7 eV on average, and was usually too wide.", "The remaining notes are on the crystal's structure and ground state.", "In our tests on oxides, the gap in r²SCAN with a U missed measured ones by 0.5 eV on average, and was about as often too wide as too narrow.", "r²SCAN+U can choose the wrong magnetic order, or give one to a crystal that really has none.", "With a U, an order of the d orbitals can distort a crystal far more than it really does."], "caution": "Some of these results are doubtful; see the notes after them.", "structure": {"cell": {"a": 8.54, "b": 9.407, "c": 6.028, "beta": 132.32}, "sites": [["Ba", "2a", 0, 0, 0], ["Y", "2b", 0, 0.2525, 0.5], ["Fe", "4c", 0.0235, 0.6464, 0.7466], ["Fe", "4c", 0.2449, 0.3888, 0.2599], ["O", "2a", 0, 0.5218, 0], ["O", "2b", 0, 0.0151, 0.5], ["O", "2b", 0, 0.4977, 0.5], ["O", "4c", 0.1965, 0.7781, 0.4074], ["O", "4c", 0.2011, 0.2292, 0.0033]], "relaxed_in": "r²SCAN+U (U = 2.5 eV on Fe)", "starting_structure": "a calculated one from the Materials Project"}, "values": {"refractive_index_at_long_wavelengths": 2.12, "electronic_permittivity": 4.52, "refractive_index_at_589_nm": 2.73, "refractive_index_at_589_nm_by_polarisation": {"nearly perpendicular to the bc plane": 2.17, "along b": 2.17, "at 6° from c": 3.85}, "birefringence_at_long_wavelengths": 0.272, "birefringence_at_589_nm": 1.687, "abbe_number": null, "onset_of_direct_absorption_at_1_per_μm_eV": 2.07, "onset_above_band_gap_eV": 0.03, "onset_of_direct_absorption_at_10_per_μm_eV": 2.15, "direct_absorption_at_589_nm_per_μm": 4.6, "efficiency_of_an_ideal_solar_cell_0.5_μm_thick_by_direct_absorption_percent": 18.7}, "ground_state": {"method": "r²SCAN+U", "program": "dft", "energy_above_hull_meV_per_atom": 48, "magnetic_order": "antiferromagnetic"}, "notes_on_the_results": {"notes": ["Every transition is moved up by 0.78 eV, which makes the least direct gap 2.07 eV, as in HSE06. The band gap in HSE06 is 2.05 eV, and without phonons nothing is absorbed between the two.", "The transition across r²SCAN+U's least direct gap is weak: its Kane energy 2|p|²/m is 0.07 eV, as a mean over polarisations. No transition at that point up to 3.0 eV higher has a mean Kane energy of 1 eV. But absorption is strong just above that gap, so the transition across the least direct gap doesn't describe the edge.", "Some polarisation reaches 1 per μm at 2.07 eV, and each has done so by 2.79 eV. But they don't all reach it at once until 2.96 eV.", "Up to 9 eV, the mean ε₂, smoothed, has peaks of 2.4 at 2.2 eV, 3.6 at 2.6 eV, 0.67 at 3.3 eV and 4.2 at 8.7 eV.", "Light of 589 nm lies above the direct gap, so the index there is the real part of a complex one, which we haven't tested and which can change fast with the wavelength. The mean index rises by 0.5899 from 656 to 486 nm, for an Abbe number of 2.9, which doesn't count, since the crystal absorbs at or near those wavelengths.", "The mean indices, the absorption, its onsets and the efficiency are from n and k averaged over the three principal polarisations, whose permittivities are the eigenvalues of the complex tensor. The electronic permittivity is the mean of those eigenvalues in the static limit, and so needn't be the mean index squared. At 589 nm the three polarisations have indices of 2.17, 2.19 and 3.84, and coefficients 4πk/λ of 0.52, 1.1 and 12 per μm. The principal polarisations aren't all linear here, so their indices differ from those of linear ones, which give the birefringence. The onsets that are given for single polarisations are for linear ones, which needn't be these. Where the polarisations differ much, a real film or powder can be far from their mean, depending on its grains' size and orientation.", "Sunlight (AM1.5G) offers 13.6 mA/cm² above the band gap of 2.05 eV, of which a film 500 nm thick on a mirror, with no reflection at its front, absorbs 11.7. With only the radiative loss of a perfect absorber with that gap, a film's efficiency would be 18.7%.", "At photon energies where a polarisation has a negative ε₁ and an ε₂ under 0.05, it reflects light and hardly absorbs it, so its k counts as zero in the absorption, the onsets and the efficiency.", "The remaining notes are on the crystal's structure and ground state.", "The crystal's relaxation began in space group I-4 with 13 atoms in the primitive cell, and didn't keep that symmetry.", "The lowest calculated mixture of competing phases rests on the fitted energy of Fe, with which that metal's compounds are usually off by 0.1 eV for each of its atoms, and seldom by over 0.3. Alloys and other metal-rich compounds of Fe are left out in r²SCAN+U, and one of them might lower the mixture."]}, "run_times": {"this_property": ["HSE06 single point with band energies (26 atoms, 30 k-points, bands at 6 k-points, spin-polarised): 2.1 min on 16 vCPUs (AMD EPYC).", "r²SCAN+U single point with independent-particle optics, 2 runs (26 atoms, 108 k-points, spin-polarised): 3.7 min (1 k-point for the optics, 94 empty bands) and 53 min (138 empty bands) on 16 vCPUs (AMD EPYC).", "Together these used 16 vCPU-hours."]}}